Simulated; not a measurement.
{"formula": "Au5Zn8", "space_group": "I-43m", "property": "surface energy and work function", "of": {"face": "(1 0 0)", "terminations": ["half a plane of Zn, with 2 Zn at 0.74 Å and 4 Au at 0.99 Å beneath it as cut", "half a plane of Zn, with Au at 0.39 Å beneath it as cut"]}, "method": {"name": "r²SCAN on a slab", "program": "dft", "known_error": "In our r²SCAN tests, work functions were 0.2 eV too low on average and up to 0.7 (37 faces of 16 crystals), and five elements' mean surface energies within 21% of measurement; compounds' are untested."}, "notes": ["The surface stress is rough: in our test on one face of a metal, it went from 0.8 to 1.9 N/m with the mesh and the thickness.", "The cut leaves half of one plane on each side, and a face that ends in a whole plane can have very different values.", "The slab's two sides differ, so its energy and stress are their means, and any pair of numbers is in the order of the terminations.", "The slab is bare and stoichiometric. A learned potential (PET-OMat) chose its cut and starting positions, from which r²SCAN relaxed it, with its middle held. A reconstruction may have been missed, and no other thickness was tried.", "The values leave out spin–orbit coupling."], "caution": "Some of these results are doubtful; see the notes after them.", "values": {"mean_surface_energy_J_per_m2": 0.96, "work_function_eV": [4.47, 4.47], "mean_tensile_surface_stress_averaged_over_directions_N_per_m": 0.0, "outer_atoms_move_out_from_slab_middle_A": [{"Zn": -0.3}, {"Zn": -1.05}]}, "structure": {"cell": {"a": 9.304}, "sites": [["Au", "8c", 0.1894, 0.1894, 0.1894], ["Au", "12e", 0.3517, 0, 0], ["Zn", "8c", 0.3936, 0.3936, 0.3936], ["Zn", "24g", 0.1836, 0.1836, 0.4735]], "relaxed_in": "r²SCAN", "starting_structure": "a measured one from the Crystallography Open Database", "slab": {"atoms": 78, "thickness_A": 14.0, "surface_cell": {"a": 9.3, "b": 9.3, "gamma": 90.0}}}, "ground_state": {"method": "r²SCAN", "program": "dft", "energy_above_hull_meV_per_atom": 26, "magnetic_order": "none"}, "notes_on_the_results": {"notes": ["Relaxing forms new Zn–Zn bonds of 2.59 Å in place of severed ones.", "It moves Au atoms by up to 1.9 Å, so the values are of a face that has rearranged, and may no longer end as it was cut.", "The cut breaks 33.5 Au–Zn (2.61 to 3.29 Å), 16.2 Zn–Zn (2.74 to 2.86 Å) and 5.8 Au–Au (2.76 to 2.91 Å) bonds per nm², for the two new faces together.", "Another cut of this face gives 1.0 J/m², as the mean of its two sides.", "Another cut of this face gives 0.93 J/m², as the mean of its two sides.", "Another cut of this face gives 1.02 J/m²."]}, "run_times": {"this_property": ["The learned potential PET-OMat, first guess at the structure, which DFT may not use (26 atoms): 12 s on 4 vCPUs (AMD EPYC).", "The learned potential PET-OMat, screening and relaxations of candidate slabs, 5 runs: from 2.3 min (at most 112 atoms, 1 face) to 9.1 min (at most 112 atoms, 5 faces) on 16 vCPUs, summing to 29 min.", "r²SCAN relaxation in a fixed cell, 8 runs (cell with vacuum): from 61 s (52 atoms, 25 k-points, 5 steps) to 4.0 min (78 atoms, 15 k-points, 10 steps) on 16 vCPUs (AMD EPYC), summing to 19 min.", "r²SCAN single point, 11 runs: from 72 s (52 atoms, 49 k-points, cell with vacuum) to 6.0 min (78 atoms, 36 k-points, cell with vacuum) on 16 vCPUs, summing to 34 min.", "Together these used 22 vCPU-hours.", "These runs were for 8 cuts of its faces together."]}}